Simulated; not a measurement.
{"material": "amorphous Hf₆₅Al₃₀Sr₅ oxide", "family": "amorphous high-κ oxides", "design": {"base": "Hf", "second": "Al", "second_percent": 30, "third": "Sr", "third_percent": 5, "fourth": null, "fourth_percent": 0, "nitrogen": 0}, "nominal_atomic_percent": {"Al": 10.71, "Hf": 23.21, "O": 64.29, "Sr": 1.79}, "method": "One cell of this glass, which learned potentials quenched from the melt and DFT then relaxed. One cell's values scatter about the glass's. Springs kept the hot anions from pairing. So fast a quench leaves more disorder than a real glass has, and the composition may really crystallise or unmix. VASP then calculated the cells in r²SCAN+rVV10 at one k-point, without spin. A cell counts as relaxed if no force is over 0.15 eV/Å. A learned potential proposes how the ions follow a strain or a field, and directions in which it slides are pinned. That can leave one cell's modulus a fifth too high. The moduli are Voigt's averages, an upper bound. Neighbours are counted within 1.32 times the cation's usual distance to its three nearest anions, and their means are over the cations. The mean bond length averages each kind of bond's median. The formation energy is from the elements' crystals and molecules, whose runs had their own cutoff and k-meshes, with no correction. The electrons' responses are plain r²SCAN's. The spectrum is of independent electrons on a finer mesh, with the empty bands raised by HSE06's shift. Tauc's line is fitted where α is 30,000 to 200,000 per cm, and no gap is given where it ends well below the cells' lowest transitions. The index is at 633 nm, from ε∞ in a finite field, with that spectrum's dispersion.", "check_against_measurements": {"summary": "Against measurements on dense films and bulk glasses of oxides and oxynitrides, this method's mean error, and its root-mean-square error in a change, were: density 1% low and 5% (45 cases); Young's modulus 18% low and 21% (29 cases); index 1% high and 3% (34 cases); dielectric constant κ 3% low and 37% (76 cases); Tauc gap 13% low and 23% (31 cases, and 1 with no value). Over amorphous materials of all sorts, they were 1% high and 2% for 50 bond lengths, and 1% high and 13% for 53 coordination numbers. No formation energy or thermal conductivity was compared.", "properties": {"density": {"bar": "met", "least_change_taken_as_resolved": "12%"}, "Young's modulus": {"bar": "missed, with an error in a change of 21% (23% among films), against a bar of 11% and 64% for predicting no change", "least_change_taken_as_resolved": "26%"}, "refractive index": {"bar": "missed, with an error in a change of 4.1% among films, against a bar of 3.5% and 19% for predicting no change", "least_change_taken_as_resolved": "7%"}, "dielectric constant κ": {"bar": "missed, with an error in a change of 37% (45% among films), against a bar of 15% and 90% for predicting no change", "least_change_taken_as_resolved": "57%"}, "Tauc gap": {"bar": "missed, with an error in a change of 23%, against a bar of 9% and 39% for predicting no change", "least_change_taken_as_resolved": "26%"}, "mean bond length": {"bar": "missed, with an error in a change of 2.7% among films, against a bar of 2% and 22% for predicting no change", "least_change_taken_as_resolved": "4%"}, "mean coordination number": {"bar": "missed, with an error in a change of 13% (15% among films), against a bar of 10% and 69% for predicting no change", "least_change_taken_as_resolved": "17%"}}}, "atoms_in_the_cell": {"Al": 12, "Hf": 23, "O": 65, "Sr": 1}, "density_g_per_cm3": 7.292, "youngs_modulus_gpa": 120.587, "mean_coordination": 5.5, "mean_bond_length_angstrom": 2.029, "formation_energy_ev_per_atom": -3.564, "static_dielectric_constant": 15.29, "refractive_index": 1.932, "tauc_gap_ev": 5.976, "bulk_modulus_gpa": 112.695, "shear_modulus_gpa": 45.62, "electronic_dielectric_constant": 3.64, "hse06_gap_between_levels_at_gamma_ev": 5.741, "failures": [], "structure_from_the_learned_potential": {"cubic_cell_side_angstrom": 10.834, "positions_angstrom": {"Al": [[5.883, 5.259, 0.904], [3.452, 3.716, 9.067], [10.72, 0.023, 2.265], [0.67, 8.236, 3.297], [6.007, 2.058, 10.531], [4.17, 3.1, 1.307], [9.636, 9.616, 5.013], [3.065, 8.213, 5.562], [8.088, 1.031, 3.17], [5.63, 0.11, 1.988], [2.44, 1.327, 7.031], [8.99, 4.187, 4.15]], "Hf": [[10.479, 8.023, 0.393], [4.367, 4.992, 5.949], [5.032, 7.149, 3.59], [8.948, 4.323, 7.58], [2.826, 1.272, 3.591], [6.29, 10.108, 5.048], [6.804, 10.031, 8.35], [3.131, 9.445, 1.319], [0.888, 3.959, 2.369], [5.721, 2.283, 7.438], [8.58, 3.936, 0.537], [6.581, 8.057, 0.166], [10.663, 10.725, 8.269], [0.57, 4.542, 9.632], [6.17, 5.811, 8.706], [3.046, 6.298, 0.588], [8.399, 6.864, 2.886], [5.994, 3.264, 3.69], [8.713, 0.371, 0.04], [3.038, 9.322, 8.853], [1.684, 1.389, 10.796], [0.721, 3.528, 5.729], [7.66, 7.151, 5.95]], "O": [[6.133, 1.14, 9.07], [2.938, 10.711, 10.554], [1.571, 0.408, 1.941], [3.731, 7.589, 2.179], [7.398, 9.784, 10.299], [3.755, 2.29, 7.813], [1.874, 2.852, 9.431], [1.29, 2.541, 3.914], [5.046, 1.47, 1.019], [1.947, 0.08, 8.183], [10.737, 4.584, 4.049], [1.542, 8.078, 4.75], [3.699, 6.645, 5.072], [0.759, 1.88, 6.839], [5.468, 3.23, 5.665], [10.34, 9.775, 6.585], [5.313, 9.378, 1.069], [4.484, 4.788, 8.029], [2.978, 8.117, 10.458], [5.139, 6.429, 10.477], [7.957, 2.752, 3.783], [7.254, 5.163, 10.472], [9.434, 3.902, 9.451], [8.296, 10.619, 4.469], [3.032, 0.824, 5.459], [1.668, 5.61, 1.838], [6.228, 0.545, 6.593], [9.619, 1.364, 2.238], [2.391, 2.79, 1.304], [6.136, 0.856, 3.68], [4.571, 8.977, 4.897], [10.694, 3.692, 0.682], [7.289, 9.066, 6.565], [9.939, 9.91, 0.998], [9.39, 3.503, 5.849], [2.547, 4.222, 5.937], [5.378, 5.167, 4.04], [10.281, 7.298, 2.455], [4.15, 2.702, 3.132], [4.741, 3.31, 10.276], [4.861, 9.656, 8.448], [7.001, 3.845, 7.983], [8.653, 6.26, 7.458], [5.972, 6.282, 6.67], [3.948, 10.612, 2.748], [6.421, 3.727, 1.687], [0.106, 9.04, 9.326], [8.716, 0.224, 8.674], [10.775, 9.858, 3.684], [9.308, 7.871, 4.881], [0.242, 4.748, 7.58], [2.567, 5.162, 9.811], [8.468, 7.623, 0.807], [2.611, 8.221, 7.251], [7.76, 2.209, 0.003], [6.417, 6.664, 1.938], [0.106, 6.387, 10.171], [8.027, 5.621, 4.587], [8.822, 4.923, 2.311], [7.411, 0.201, 1.712], [6.748, 7.75, 8.977], [10.695, 0.976, 10.189], [1.324, 8.55, 1.634], [6.838, 8.053, 4.07], [4.218, 4.893, 1.445]], "Sr": [[0.267, 7.414, 7.157]]}}, "structure_relaxed_by_dft": {"cubic_cell_side_angstrom": 10.816, "positions_angstrom": {"Al": [[5.871, 5.262, 0.903], [3.445, 3.707, 9.044], [10.7, 0.022, 2.27], [0.678, 8.198, 3.292], [5.997, 2.061, 10.512], [4.155, 3.098, 1.31], [9.623, 9.589, 4.996], [3.056, 8.188, 5.563], [8.076, 1.032, 3.168], [5.626, 0.115, 1.984], [2.433, 1.324, 7.017], [8.973, 4.182, 4.151]], "Hf": [[10.47, 8.018, 0.395], [4.36, 4.982, 5.93], [5.015, 7.141, 3.58], [8.927, 4.317, 7.566], [2.82, 1.275, 3.577], [6.285, 10.093, 5.032], [6.804, 10.016, 8.328], [3.136, 9.432, 1.31], [0.857, 3.947, 2.374], [5.713, 2.275, 7.426], [8.552, 3.936, 0.537], [6.578, 8.038, 0.158], [10.648, 10.731, 8.235], [0.57, 4.515, 9.618], [6.148, 5.804, 8.686], [3.026, 6.287, 0.585], [8.385, 6.862, 2.885], [5.992, 3.269, 3.684], [8.7, 0.371, 0.024], [3.042, 9.309, 8.836], [1.673, 1.386, 10.792], [0.708, 3.515, 5.724], [7.633, 7.138, 5.941]], "O": [[6.124, 1.136, 9.059], [2.934, 10.701, 10.527], [1.569, 0.403, 1.935], [3.718, 7.58, 2.167], [7.397, 9.76, 10.274], [3.745, 2.28, 7.799], [1.872, 2.838, 9.416], [1.274, 2.529, 3.912], [5.039, 1.479, 1.023], [1.945, 0.062, 8.148], [10.719, 4.591, 4.071], [1.529, 8.047, 4.759], [3.674, 6.622, 5.052], [0.74, 1.857, 6.837], [5.463, 3.22, 5.652], [10.315, 9.745, 6.572], [5.313, 9.365, 1.063], [4.47, 4.778, 8.008], [2.99, 8.106, 10.438], [5.119, 6.425, 10.457], [7.952, 2.747, 3.773], [7.241, 5.182, 10.453], [9.404, 3.918, 9.44], [8.287, 10.594, 4.453], [3.027, 0.819, 5.447], [1.666, 5.592, 1.866], [6.235, 0.552, 6.575], [9.615, 1.377, 2.245], [2.377, 2.786, 1.322], [6.137, 0.864, 3.67], [4.561, 8.949, 4.898], [10.677, 3.67, 0.668], [7.285, 9.054, 6.545], [9.929, 9.901, 0.996], [9.358, 3.474, 5.841], [2.542, 4.187, 5.948], [5.367, 5.165, 4.027], [10.268, 7.279, 2.446], [4.149, 2.701, 3.132], [4.731, 3.312, 10.258], [4.857, 9.658, 8.416], [6.983, 3.846, 7.974], [8.611, 6.251, 7.46], [5.944, 6.281, 6.649], [3.953, 10.594, 2.75], [6.436, 3.737, 1.674], [0.096, 9.033, 9.306], [8.698, 0.242, 8.647], [10.771, 9.826, 3.674], [9.28, 7.849, 4.855], [0.231, 4.729, 7.564], [2.568, 5.144, 9.791], [8.463, 7.618, 0.815], [2.615, 8.174, 7.257], [7.751, 2.206, 10.811], [6.407, 6.658, 1.936], [0.161, 6.372, 10.177], [8.002, 5.605, 4.585], [8.836, 4.912, 2.316], [7.407, 0.2, 1.705], [6.733, 7.748, 8.946], [10.674, 0.979, 10.159], [1.332, 8.526, 1.629], [6.823, 8.05, 4.056], [4.211, 4.887, 1.444]], "Sr": [[0.261, 7.403, 7.178]]}}, "run_times": ["melt and quench on the learned potential PET-MAD-S 1.6 (with VASP's single points, to correct its pressure), 6 runs (98 to 103 atoms): 6,760 to 7,296 s each on 4 vCPUs (AMD EPYC).", "r²SCAN+rVV10 relaxation in VASP, 6 runs (98 to 103 atoms): 274 to 2,003 s each on 16 vCPUs (AMD EPYC, Intel Xeon).", "r²SCAN response to a field in VASP, 4 runs (98 to 101 atoms): 1,526 to 2,131 s each on 16 vCPUs (AMD EPYC).", "r²SCAN+rVV10 force constants in VASP, 4 runs (98 to 101 atoms): 544 to 939 s each on 16 vCPUs (AMD EPYC, Intel Xeon).", "r²SCAN+rVV10 elastic constants in VASP, 6 runs (98 to 103 atoms): 772 to 1,251 s each on 16 vCPUs (AMD EPYC, Intel Xeon).", "HSE06 levels in VASP, 4 runs (98 to 101 atoms): 195 to 324 s each on 16 vCPUs (AMD EPYC).", "r²SCAN optical spectrum in VASP, 4 runs (98 to 101 atoms): 759 to 1,265 s each on 16 vCPUs (AMD EPYC)."]}